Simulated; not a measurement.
{"formula": "Zr6Zn23Si", "space_group": "Fm-3m", "property": "orbital make-up of the electronic states", "method": {"name": "r²SCAN, with Löwdin's projections of the states", "program": "our DFT code", "known_error": "In our tests on 61 crystals, our DFT code and VASP agreed within 0.05 eV on a centre and 1 point on a share nine times in ten, but another choice of orbitals often changes a share by 10 to 60% of itself, and typically moves a centre by 0.1 eV, or by 0.3 for an early metal's d and 0.7 for a metal's p."}, "notes": ["Our DFT code projects the states on free atoms' orbitals, made orthogonal by Löwdin's method, and our own script averages over energy, so counts and shares are approximate.", "A shell's centre is the mean energy of the middle 80% of its filled states, over all its element's atoms, and its marks are the means around their 10% and 90% points. Its count includes its share of the bonds, so a formally empty shell has one too.", "In our tests against measurement (in arXiv:1505.05245 and arXiv:2007.11150), r²SCAN put the d states of Zn and Cd 1.6 to 3.2 eV too high.", "Energies are from the Fermi level, and states are counted down to −17 eV. A shell may have gaps between its marks, so its centre is a mean and needn't be a level. Weight in a distant band can pull a mark far out, and the centre too.", "Densities of states are of both spins, and are converged to about 5%, except beside narrow peaks and in dips. Those at the Fermi level are averaged over about 0.1 eV, so beside a steep edge they take in its tail."], "caution": "Some of these results are doubtful; see the notes after them.", "values": {"filled_shells": {"Zr 4d": {"electrons_per_atom": 3.8, "centre_eV": -2.26, "lower_mark_eV": -6.3, "upper_mark_eV": -0.6}, "Zn 3d": {"electrons_per_atom": 10.0, "centre_eV": -7.91, "lower_mark_eV": -8.6, "upper_mark_eV": -7.3}, "Si 3p": {"electrons_per_atom": 3.0, "centre_eV": -3.05, "lower_mark_eV": -4.9, "upper_mark_eV": -1.7}}, "states_at_the_fermi_level_per_eV_per_atom": 0.24, "mean_states_per_eV_per_atom_in_ranges_from_the_fermi_level": {"−1.5 to 0 eV": 0.35, "−0.3 to 0 eV": 0.14, "0 to 0.3 eV": 0.39, "0 to 1.5 eV": 0.4}, "shares_at_the_fermi_level_percent": {"Zr 4d": 53, "Zn 3d": 3, "the rest": 44}, "states_at_the_fermi_level_per_eV_per_atom_of_its_element": {"Zr 4d": 0.64, "Zn 3d": 0.008, "Si 3p": 0.036}}, "structure": {"cell": {"a": 12.271}, "sites": [["Zr", "24e", 0.2885, 0, 0], ["Zn", "4a", 0, 0, 0], ["Zn", "24d", 0, 0.25, 0.25], ["Zn", "32f", 0.1238, 0.1238, 0.1238], ["Zn", "32f", 0.3341, 0.3341, 0.3341], ["Si", "4b", 0.5, 0.5, 0.5]], "relaxed_in": "r²SCAN", "starting_structure": "a calculated one from the Materials Project"}, "ground_state": {"method": "r²SCAN", "program": "our DFT code", "energy_above_hull_meV_per_atom": 0, "magnetic_order": "none"}, "notes_on_the_results": {"notes": ["Within 1.5 eV of the Fermi level the density of states, per eV and atom and averaged over about 0.1 eV, is highest (0.60) at +1.05 eV. It stays above half of that from +0.03 to +1.23 eV. Within 1.5 eV of the Fermi level it is lowest (0.14) at −0.20 eV.", "The rest of the states lies in shells that aren't named, such as most elements' outer s, or in no orbital, as between the atoms. At the Fermi level it is so large that the named shells are a poor description. Most metals' empty p shells aren't projected on, so their neighbours' counts and shares take in part of that weight."]}, "run_times": {"this_property": ["Our DFT code, r²SCAN single point with density of states (30 atoms, 5×5×5 k-mesh, 10×10×10 k-mesh for the density of states): 29 s on 16 vCPUs (AMD EPYC)."]}}